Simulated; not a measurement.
{"formula": "Zn3O(SO4)2", "space_group": "P2_1/m", "property": "point defect", "of": {"defect": "interstitial Zn"}, "method": {"name": "HSE06 supercell at one k-point, with the atoms held where r²SCAN left them after a search in PBEsol, and corrected for its size", "program": "VASP 6.6.1, with our DFT code for the band gap and the permittivities, and pydefect 0.10.1 for the correction"}, "notes": ["Charges from +2 to 0 were calculated, in a supercell of 84 atoms whose images lie 9.9 Å apart. There, at one mean-value k-point, away from Γ, VASP relaxed eight defect structures with PBEsol, and then, with r²SCAN, the best at each charge that the defect held. A relaxation stops, often at its first step in the second functional, once it is predicted to gain under 4 meV more in the first or 8 meV in the second, and that gain is counted. One that runs out of steps may have up to 50 meV left. The size correction (after Kumagai and Oba) uses a static permittivity of 7.2 to 14.0 by axis.", "Only its likeliest places were calculated, so a lower one may have been missed. Only the nearest neighbours are listed, so longer bonds may be left out.", "The remaining notes are on the crystal's structure and ground state.", "The gap in r²SCAN is typically 20 to 30% too narrow, by our tests."], "caution": "Some of these results are doubtful; see the notes after them.", "values": {"host_band_gap_eV": 5.62, "stable_charges": [2, 0], "further_charges_may_be_stable": true, "transition_levels": [{"charges": "+2/0", "above_valence_band_eV": 3.61, "below_conduction_band_eV": 2.0}]}, "structure": {"cell": {"a": 7.397, "b": 6.651, "c": 7.934, "beta": 117.83}, "sites": [["Zn", "2a", 0, 0, 0], ["Zn", "2e", 0.1662, 0.25, 0.7778], ["Zn", "2e", 0.3743, 0.25, 0.2572], ["S", "2e", 0.5556, 0.25, 0.7143], ["S", "2e", 0.8489, 0.25, 0.3], ["O", "2e", 0.1301, 0.25, 0.008], ["O", "2e", 0.3983, 0.25, 0.5135], ["O", "2e", 0.4529, 0.25, 0.8351], ["O", "2e", 0.6333, 0.25, 0.2556], ["O", "2e", 0.9775, 0.25, 0.506], ["O", "4f", 0.1085, 0.5698, 0.7869], ["O", "4f", 0.3108, 0.5703, 0.2422]], "relaxed_in": "r²SCAN", "starting_structure": "a measured one from the Crystallography Open Database"}, "ground_state": {"method": "r²SCAN", "program": "our DFT code", "energy_above_hull_meV_per_atom": 6, "magnetic_order": "none"}, "notes_on_the_results": {"notes": ["VASP then ran HSE06 on three of the defect's structures and on the perfect cell, with the atoms held. Those are the states that were stable in r²SCAN or might become so, and the hybrid hasn't tested any other charge. The valence-band top is the perfect cell's highest level, moved by r²SCAN's step from its k-point to the true top, and the gap of 5.6 eV is HSE06's by our DFT code.", "As the Fermi level rises through the gap, the defect's charge goes from +2 to 0. (+2/0) lies 3.61 eV above the valence-band top and 2.00 eV below the conduction-band bottom. It takes more than one electron at once (negative U), and there the charge +1 lies 0.69 eV higher. No negative state was found to be stable in the gap.", "Counting from the valence-band top, the study from r²SCAN's energies, in the same gap, has (+2/0) at 3.50 eV.", "At a charge of +2, it has 5 O at 1.99 to 2.21 Å. At a charge of 0, it has 4 O at 2.15 to 2.56 Å and 1 Zn at 2.34 Å, and 2 O atoms have moved 1.4 to 1.7 Å off their sites.", "No run was made at a negative charge, since the search stops where PBEsol shows no level of the defect's own for more electrons, so such a state isn't ruled out.", "HSE06 often makes so wide a gap too narrow, by a few tenths of an eV or, in the widest, by over 2 eV, so levels may lie further from one edge or both than is given, and one just inside the true gap may be missed."], "on_the_method": {"known_error": "This sort of defect wasn't checked systematically, but donors' levels deeper than 0.1 eV were 0.3 eV from measured ones on average, and anion vacancies' 0.5 eV."}}, "run_times": {"this_property": ["Our DFT code, r²SCAN single point (28 atoms, 36 k-points): 11 s on 4 vCPUs (AMD EPYC).", "Our DFT code, HSE06 single point (28 atoms, 20 k-points): 59 s on 16 vCPUs (AMD EPYC).", "Our DFT code, r²SCAN single point with band energies (28 atoms, 64 k-points, bands at 4 k-points): 9 s on 16 vCPUs (AMD EPYC).", "Our DFT code, r²SCAN DFPT Γ-point phonons, permittivity and Born charges with their ground state (28 atoms, 36 k-points, further k-points of its own for the field's response): 91 s on 16 vCPUs (AMD EPYC).", "pydefect, finite-size charge corrections, 10 runs: 2 to 3 s each on 4 vCPUs (AMD EPYC), summing to 22 s.", "Its runs, timed or not, include those on the perfect crystal, and the semilocal search for the defect's structures."]}}